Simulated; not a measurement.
{"material": "amorphous Ge₃₄S₆₆", "family": "selector and phase-change alloys", "design": {"base": "S", "second": "Ge", "second_percent": 34, "third": null, "third_percent": 0, "fourth": null, "fourth_percent": 0}, "nominal_atomic_percent": {"Ge": 34.0, "S": 66.0}, "method": "One cell of this glass, which learned potentials quenched from the melt and DFT then relaxed. One cell's values scatter about the glass's. The melts were cooled under a load, which was chosen to bring six trial glasses near their measured densities. So fast a quench leaves more disorder than a real glass has, and the composition may really crystallise or unmix. VASP then calculated the cells in r²SCAN+rVV10 at one k-point, without spin. A cell counts as relaxed if no force is over 0.15 eV/Å. A learned potential proposes how the ions follow a strain or a field, and directions in which it slides are pinned. That can leave one cell's modulus a fifth too high. The moduli are Voigt's averages, an upper bound. Neighbours are counted within 0.4 Å of the sum of their covalent radii but not across four-membered rings, and their means are over the atoms. The mean bond length averages each kind of bond's median. The formation energy is from the elements' crystals and molecules, whose runs had their own cutoff and k-meshes, with no correction. The electrons' responses are plain r²SCAN's. The spectrum is of independent electrons on a finer mesh, with the empty bands raised by HSE06's shift. Tauc's line is fitted where α is 100,000 to 400,000 per cm. The index is at 1550 nm, from that spectrum alone. The index leaves out the defects' absorption, below the Tauc gap or under 0.25 eV in r²SCAN. A nearly gapless cell's index can be a fifth from the others'.", "check_against_measurements": {"summary": "Against measurements on chalcogenide films and glasses, this method's mean error, and its root-mean-square error in a change, were: density 3% low and 4% (32 cases, and 1 with no value); Young's modulus 14% low and 20% (32 cases); index 7% high and 11% (18 cases); dielectric constant κ 4% high and 24% (8 cases, and 2 with no value); Tauc gap 22% low and 29% (27 cases). Over amorphous materials of all sorts, they were 1% high and 2% for 50 bond lengths, and 1% high and 13% for 53 coordination numbers. Between like materials the Tauc gap did no better than predicting no change. There were too few cases to judge dielectric constant κ. No formation energy or thermal conductivity was compared.", "properties": {"density": {"bar": "met", "least_change_taken_as_resolved": "10%"}, "Young's modulus": {"bar": "missed, with an error in a change of 20%, against a bar of 13% and 44% for predicting no change", "least_change_taken_as_resolved": "22%"}, "refractive index": {"bar": "missed, with an error in a change of 11%, against a bar of 3.5% and 22% for predicting no change", "least_change_taken_as_resolved": "13%"}, "mean bond length": {"bar": "missed, with an error in a change of 2.7% among films, against a bar of 2% and 22% for predicting no change", "least_change_taken_as_resolved": "4%"}, "mean coordination number": {"bar": "missed, with an error in a change of 13% (15% among films), against a bar of 10% and 69% for predicting no change", "least_change_taken_as_resolved": "17%"}}, "failed": {"Tauc gap, between like materials": "an error in a change of 29%, against a bar of 9% and 24% for predicting no change"}}, "atoms_in_the_cell": {"Ge": 34, "S": 66}, "density_g_per_cm3": 2.844, "youngs_modulus_gpa": 19.208, "mean_coordination": 2.68, "mean_bond_length_angstrom": 2.234, "formation_energy_ev_per_atom": -0.291, "static_dielectric_constant": 6.932, "refractive_index": 2.145, "tauc_gap_ev": 2.4, "bulk_modulus_gpa": 14.402, "shear_modulus_gpa": 7.517, "electronic_dielectric_constant": 4.648, "hse06_gap_between_levels_at_gamma_ev": 1.581, "failures": [], "structure_from_the_learned_potential": {"cubic_cell_side_angstrom": 13.818, "positions_angstrom": {"Ge": [[8.064, 12.748, 2.577], [12.002, 4.627, 4.7], [0.088, 7.891, 12.81], [1.434, 8.611, 7.859], [6.72, 6.675, 10.397], [11.776, 1.368, 12.569], [0.908, 13.407, 12.008], [11.164, 0.945, 8.925], [8.021, 1.878, 0.289], [10.13, 4.145, 1.2], [12.235, 4.084, 7.986], [6.024, 3.361, 11.425], [5.988, 2.603, 5.574], [0.286, 6.696, 9.645], [7.595, 11.218, 11.455], [2.293, 13.339, 9.166], [4.724, 8.476, 8.144], [11.373, 6.7, 13.584], [1.338, 3.597, 3.546], [8.154, 8.846, 8.941], [0.775, 1.538, 0.858], [4.757, 1.761, 8.726], [2.201, 3.41, 10.64], [4.523, 4.731, 4.221], [9.66, 2.566, 6.285], [5.214, 7.956, 2.589], [6.169, 10.623, 0.693], [11.175, 11.469, 3.525], [0.354, 13.069, 3.572], [13.709, 10.006, 1.823], [3.131, 9.165, 5.113], [11.127, 7.965, 3.23], [9.921, 11.631, 9.795], [5.594, 11.021, 3.973]], "S": [[4.669, 6.839, 9.686], [1.736, 11.75, 10.897], [7.675, 8.806, 11.158], [4.453, 0.025, 10.032], [7.804, 12.384, 9.574], [3.083, 9.83, 8.757], [3.983, 3.216, 12.177], [10.305, 1.622, 0.511], [13.386, 2.774, 13.22], [12.544, 13.118, 12.597], [4.248, 7.551, 6.18], [10.028, 4.283, 7.673], [7.133, 12.446, 4.589], [3.997, 11.18, 5.482], [2.117, 0.009, 13.816], [10.324, 4.962, 12.816], [13.46, 6.253, 0.389], [11.848, 8.248, 12.028], [4.72, 11.636, 2.007], [5.479, 0.85, 6.808], [8.288, 10.9, 1.322], [9.406, 0.763, 7.552], [10.567, 2.017, 10.8], [2.955, 3.004, 8.483], [1.038, 9.659, 13.759], [8.058, 2.619, 4.775], [5.675, 8.468, 0.439], [2.411, 5.4, 4.271], [1.585, 7.089, 11.404], [6.589, 9.034, 3.941], [1.451, 11.359, 2.684], [1.218, 2.062, 5.222], [11.829, 11.081, 1.432], [6.443, 3.16, 9.262], [3.083, 8.493, 2.993], [13.328, 8.688, 8.95], [13.41, 5.044, 6.377], [10.148, 9.675, 4.361], [11.239, 2.544, 4.72], [12.857, 1.938, 7.911], [7.319, 1.622, 12.041], [5.7, 5.809, 2.636], [12.634, 5.048, 9.972], [11.79, 12.632, 9.158], [6.955, 5.345, 12.112], [9.739, 11.301, 12.031], [10.086, 9.788, 8.517], [5.811, 11.732, 12.575], [2.275, 2.97, 1.643], [13.335, 8.237, 3.149], [1.081, 1.184, 10.479], [13.104, 0.752, 2.311], [6.481, 9.815, 7.862], [5.45, 4.656, 6.258], [4.826, 2.601, 3.668], [7.787, 3.849, 1.147], [10.502, 6.294, 4.624], [10.043, 13.375, 3.296], [12.683, 12.216, 4.994], [1.849, 6.416, 8.089], [1.038, 9.289, 5.805], [10.003, 7.588, 1.334], [6.84, 0.45, 1.55], [8.201, 6.649, 8.73], [2.057, 0.325, 4.573], [13.223, 4.498, 2.88]]}}, "structure_relaxed_by_dft": {"cubic_cell_side_angstrom": 13.885, "positions_angstrom": {"Ge": [[8.114, 12.78, 2.568], [12.058, 4.656, 4.724], [0.094, 7.946, 12.853], [1.45, 8.606, 7.893], [6.775, 6.735, 10.473], [11.832, 1.364, 12.622], [0.901, 13.495, 12.041], [11.193, 0.976, 8.981], [8.063, 1.886, 0.285], [10.223, 4.13, 1.182], [12.284, 4.102, 8.02], [6.065, 3.434, 11.475], [6.005, 2.622, 5.624], [0.304, 6.682, 9.688], [7.615, 11.304, 11.543], [2.312, 13.433, 9.201], [4.752, 8.514, 8.194], [11.452, 6.718, 13.63], [1.325, 3.602, 3.582], [8.203, 8.904, 9.016], [0.758, 1.528, 0.866], [4.779, 1.798, 8.794], [2.206, 3.481, 10.644], [4.517, 4.753, 4.267], [9.695, 2.607, 6.326], [5.219, 7.976, 2.615], [6.194, 10.641, 0.709], [11.254, 11.511, 3.513], [0.37, 13.131, 3.563], [13.807, 10.045, 1.823], [3.158, 9.198, 5.153], [11.217, 8.0, 3.226], [9.942, 11.723, 9.866], [5.633, 11.053, 3.992]], "S": [[4.717, 6.886, 9.752], [1.728, 11.827, 10.931], [7.773, 8.842, 11.249], [4.475, 0.083, 10.122], [7.818, 12.476, 9.659], [3.092, 9.861, 8.787], [4.001, 3.453, 12.186], [10.348, 1.62, 0.494], [13.428, 2.778, 13.304], [12.6, 13.182, 12.648], [4.271, 7.575, 6.222], [10.073, 4.333, 7.714], [7.194, 12.474, 4.593], [4.026, 11.222, 5.504], [2.108, 0.02, 13.87], [10.416, 4.972, 12.855], [13.551, 6.295, 0.362], [11.91, 8.28, 12.069], [4.755, 11.672, 2.028], [5.524, 0.874, 6.88], [8.317, 10.901, 1.338], [9.429, 0.807, 7.61], [10.599, 2.031, 10.868], [2.967, 3.017, 8.493], [1.046, 9.718, 13.807], [8.086, 2.661, 4.816], [5.681, 8.486, 0.46], [2.397, 5.415, 4.314], [1.6, 7.159, 11.441], [6.612, 9.051, 3.962], [1.474, 11.4, 2.704], [1.183, 2.039, 5.226], [11.914, 11.103, 1.419], [6.479, 3.199, 9.309], [3.093, 8.539, 3.024], [13.392, 8.659, 8.967], [13.476, 5.058, 6.41], [10.241, 9.714, 4.363], [11.283, 2.569, 4.76], [12.895, 1.95, 7.942], [7.309, 1.647, 12.118], [5.667, 5.817, 2.642], [12.704, 5.046, 10.022], [11.811, 12.722, 9.215], [7.073, 5.383, 12.166], [9.763, 11.384, 12.113], [10.118, 9.891, 8.569], [5.796, 11.732, 12.649], [2.25, 2.978, 1.666], [13.43, 8.255, 3.129], [1.053, 1.212, 10.523], [13.147, 0.725, 2.307], [6.502, 9.882, 7.958], [5.457, 4.679, 6.307], [4.833, 2.618, 3.709], [7.866, 3.837, 1.206], [10.586, 6.355, 4.659], [10.103, 13.411, 3.267], [12.758, 12.273, 4.986], [1.897, 6.414, 8.14], [1.051, 9.296, 5.838], [10.082, 7.571, 1.34], [6.892, 0.402, 1.51], [8.242, 6.71, 8.77], [2.072, 0.336, 4.559], [13.269, 4.496, 2.892]]}}, "run_times": ["melt and quench on a learned NEP in LAMMPS, and an anneal on PET-MAD-S 1.6, 6 runs (100 atoms): 1,527 to 1,559 s each on 4 vCPUs (AMD EPYC).", "r²SCAN+rVV10 relaxation in VASP, 6 runs (100 atoms): 281 to 1,225 s each on 16 vCPUs (AMD EPYC, Intel Xeon).", "r²SCAN response to a field in VASP, 4 runs (100 atoms): 1,811 to 2,514 s each on 16 vCPUs (AMD EPYC, Intel Xeon).", "r²SCAN+rVV10 force constants in VASP, 4 runs (100 atoms): 588 to 838 s each on 16 vCPUs (AMD EPYC, Intel Xeon).", "r²SCAN+rVV10 elastic constants in VASP, 6 runs (100 atoms): 612 to 1,192 s each on 16 vCPUs (AMD EPYC, Intel Xeon).", "HSE06 levels in VASP, 4 runs (100 atoms): 140 to 203 s each on 16 vCPUs (AMD EPYC, Intel Xeon).", "r²SCAN optical spectrum in VASP, 4 runs (100 atoms): 380 to 779 s each on 16 vCPUs (AMD EPYC, Intel Xeon)."]}